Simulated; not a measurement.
{"material": "Sb(0001) on ZrC(110) (rock salt structure)", "family": "metal films on conducting carbides and nitrides", "design": {"metal": "Sb(0001)", "substrate": "ZrC(110)"}, "interface": "Sb(0001) on ZrC(110) (rock salt structure)", "metal_structure": "α-arsenic", "model": "A clean film on a clean face, at 0 K. It is strained to a common cell with at least six of its atoms to a layer, and never to a smaller one or a multiple of that, even where the two lattices match, so it usually meets the face at many different sites. The work of adhesion is the work to part them, or twice the metal's surface energy if that is less. The contact angle follows from it by the Young–Dupré equation.", "method": "r²SCAN+rVV10 with PAW, in the DFT code. The learned potential PET-MAD searched for the face's reconstruction and the film's placing, and DFT relaxed the lowest that it found, with the ceramic's lower half held and the film's outer layers rigid. There is no dipole correction. The film was laid on two reconstructions. The first is from a search of the face's smallest cell, and the second is the lowest that fits this cell from further searches, of larger cells too. The work is counted from the more stable interface, which is the first, to the lower of the two bare slabs and of the two free films. The structures, the distances and the work before the sides relax are that interface's. The ceramic's surface energy is that of the lowest reconstruction that PET-MAD found in short searches of the face's smallest cell and of larger ones, by r²SCAN+rVV10, with its own PAW datasets and a smooth cutoff centred on 390 eV. It was relaxed on the slab's top, and the underside's share was taken off, so that the value is for a slab with it on both faces. A longer search might lower it. Each material's crystal, the ceramic's surface energy and the metal's were calculated once beforehand, and aren't among this design's timed runs. The crystals are from the DFT code, and a surface energy whose method isn't given above is from the DFT code.", "check_against_measurements": {"summary": "The work of adhesion was compared with published wetting, mostly read at second hand (Samsonov 1980, Xiao 1996, Nicholas 1998, Frage 2002, and others). Nearly all is of liquid drops, whose works were divided by 0.78, the median ratio of the liquids' measured tensions to the calculated surface energies. Only six pairs on these crystals were scored, too few for a verdict. Changes between Ag, Cu, Co and Ni on TiN were 0.89 J/m² off, against 1.68 for predicting none. The one change of substrate was 2.7 J/m² off, against a single doubtful angle for Co on ZrN, so the least change is supported only for a change of metal. On TiN and TiC, Ag, Cu, Co and Sn came out 0.5 to 1.2 J/m² too high. Pairs that reacted in the laboratory or were disputed were left out, though some are allowed here, such as Co on TiC. The angle was not scored, and the height is unchecked. Those six are all on the rock salt structure. Two that were found later, Cu on Mo₂C and Ag on Ti₂SnC, were missed by 0.1 and 0.2 J/m². The second was calculated to wet fully, so its value is just twice silver's surface energy. The other structures are unchecked, as are films of Sb, Bi and compounds.", "properties": {"work of adhesion": {"bar": "missed, with an error in a change of 1.30 J/m² where at most 0.45 was allowed, on 4 independent changes where 8 were needed", "least_change_taken_as_resolved": "1.5 J/m²"}}}, "caution": "Some of these results are doubtful; see the notes after them.", "work_of_adhesion_J_per_m2": 0.6, "work_to_part_J_per_m2": 1.61, "work_to_part_before_sides_relax_J_per_m2": 3.45, "work_to_part_by_PET_MAD_J_per_m2": null, "given_back_as_sides_relax_J_per_m2": null, "contact_angle_degrees": 0, "metal_surface_energy_J_per_m2": 0.3, "ceramic_surface_energy_mean_of_both_faces_J_per_m2": 3.29, "first_layer_above_highest_ceramic_atom_angstrom": 1.87, "first_layer_to_nearest_ceramic_atom": {"Sb–Zr": {"least_angstrom": 2.98, "mean_angstrom": 3.07, "film_atoms": 8, "film_atoms_near_the_least": 8, "near_means_within_angstrom": 0.35}, "Sb–C": {"least_angstrom": 2.1, "mean_angstrom": 2.74, "film_atoms": 8, "film_atoms_near_the_least": 5, "near_means_within_angstrom": 0.35}}, "in_the_top_angstrom_of_a_cell_of_the_bare_face": "1 C and 1 Zr, for the reconstruction under the film", "area_angstrom2": 125.1, "film_principal_strains": [0.0091, -0.0444], "angle_as_laid_between_film_shortest_in_plane_bond_and_face_shortest_repeat_degrees": 15.8, "k_mesh": [3, 2, 1], "crystals": ["Sb is indexed in R-3m, with a = 4.328 Å, c = 11.344 Å, as DFT relaxed it. It started from the Crystallography Open Database's entry 9009655, which PET-MAD relaxed first."], "structure_relaxed_by_PET_MAD": {"cell_angstrom": [[-9.977, -4.703, 0.0], [6.651, -9.406, 0.0], [0.0, 0.0, 29.817]], "elements": ["Zr", "Zr", "Zr", "Zr", "Zr", "Zr", "Zr", "Zr", "C", "C", "C", "C", "C", "C", "C", "C", "Zr", "Zr", "Zr", "Zr", "Zr", "Zr", "Zr", "Zr", "C", "C", "C", "C", "C", "C", "C", "C", "Zr", "Zr", "Zr", "Zr", "Zr", "Zr", "Zr", "Zr", "C", "C", "C", "C", "C", "C", "C", "C", "Zr", "Zr", "Zr", "Zr", "Zr", "Zr", "Zr", "Zr", "C", "C", "C", "C", "C", "C", "C", "C", "Zr", "Zr", "Zr", "Zr", "Zr", "Zr", "Zr", "Zr", "C", "C", "C", "C", "C", "C", "C", "C", "Sb", "Sb", "Sb", "Sb", "Sb", "Sb", "Sb", "Sb", "Sb", "Sb", "Sb", "Sb", "Sb", "Sb", "Sb", "Sb", "Sb", "Sb", "Sb", "Sb", "Sb", "Sb", "Sb", "Sb", "Sb", "Sb", "Sb", "Sb", "Sb", "Sb", "Sb", "Sb", "Sb", "Sb", "Sb", "Sb", "Sb", "Sb", "Sb", "Sb", "Sb", "Sb", "Sb", "Sb", "Sb", "Sb", "Sb", "Sb"], "positions_angstrom": [[-4.986, -2.35, 5.546], [-1.66, -7.053, 5.546], [-1.66, -2.35, 5.546], [1.665, -7.053, 5.546], [-8.311, -7.053, 5.546], [-1.66, -11.756, 5.546], [-4.986, -11.756, 5.546], [-4.986, -7.053, 5.546], [-4.989, -4.703, 5.5], [-1.664, -9.406, 5.5], [-1.664, -4.703, 5.5], [1.662, -9.406, 5.5], [1.662, -4.703, 5.5], [-8.315, -4.703, 5.5], [4.987, -9.406, 5.5], [-4.989, -9.406, 5.5], [-6.65, -4.702, 7.051], [-3.324, -9.405, 7.051], [-3.324, -4.702, 7.051], [0.001, -9.405, 7.051], [0.001, -4.702, 7.051], [-3.324, -14.108, 7.051], [3.327, -9.405, 7.051], [-6.65, -9.405, 7.051], [0.001, -11.756, 7.003], [-3.324, -7.053, 7.003], [-3.324, -2.35, 7.003], [0.001, -7.053, 7.003], [0.001, -2.35, 7.003], [-3.324, -11.756, 7.003], [3.327, -7.053, 7.003], [-6.65, -7.053, 7.003], [-4.988, -2.352, 8.739], [-1.663, -7.054, 8.739], [-1.663, -2.352, 8.739], [1.663, -7.054, 8.739], [1.663, -2.352, 8.739], [-1.663, -11.758, 8.739], [4.988, -7.054, 8.739], [-4.988, -7.054, 8.739], [-4.988, -4.703, 8.739], [-1.663, -9.406, 8.739], [-1.663, -4.703, 8.739], [1.663, -9.406, 8.739], [1.663, -4.703, 8.739], [-8.314, -4.703, 8.739], [4.988, -9.406, 8.739], [-4.988, -9.406, 8.739], [-6.66, -4.716, 10.356], [-3.308, -9.395, 10.352], [-3.342, -4.712, 10.347], [0.004, -9.38, 10.337], [-0.018, -4.709, 10.46], [-3.312, -14.127, 10.484], [3.329, -9.392, 10.323], [-6.645, -9.42, 10.439], [0.003, -11.748, 10.47], [-3.331, -7.055, 10.479], [-3.344, -2.354, 10.456], [-0.015, -7.062, 10.495], [-0.013, -2.36, 10.491], [-3.31, -11.762, 10.493], [3.329, -7.055, 10.471], [-6.639, -7.061, 10.477], [-4.998, -2.344, 11.964], [-1.702, -7.011, 12.054], [-1.679, -2.356, 11.987], [1.667, -6.955, 12.01], [-8.286, -7.149, 12.014], [-1.665, -11.774, 12.009], [-4.956, -11.728, 12.014], [-5.023, -7.083, 12.018], [-5.024, -4.692, 12.101], [-1.659, -9.394, 12.055], [-1.696, -4.709, 11.995], [1.698, -9.44, 12.036], [1.661, -4.726, 11.95], [-8.31, -4.689, 12.02], [4.993, -9.457, 11.969], [-4.973, -9.418, 11.975], [-3.119, -16.729, 14.654], [-0.137, -14.041, 13.531], [-6.509, -13.958, 13.412], [-1.292, -20.516, 15.013], [3.163, -18.694, 13.515], [-6.572, -18.727, 13.492], [3.042, -21.609, 14.818], [6.65, -18.864, 13.479], [0.01, -16.847, 14.751], [-6.842, -15.714, 15.751], [-4.18, -14.654, 16.383], [1.213, -19.644, 16.074], [4.579, -16.305, 15.444], [-3.366, -19.083, 16.386], [5.663, -18.877, 16.317], [-1.604, -22.788, 16.835], [-4.525, -17.017, 19.026], [-1.615, -14.077, 19.026], [1.295, -11.138, 19.026], [-3.278, -21.132, 19.026], [-0.368, -18.192, 19.026], [2.542, -15.253, 19.026], [0.879, -22.308, 19.026], [3.789, -19.368, 19.026], [-2.169, -16.429, 20.536], [0.74, -13.49, 20.536], [-6.326, -15.253, 20.536], [-0.922, -20.544, 20.536], [1.988, -17.605, 20.536], [-5.079, -19.368, 20.536], [3.235, -21.72, 20.536], [6.144, -18.78, 20.536], [0.186, -15.841, 22.807], [-6.88, -17.605, 22.807], [-3.971, -14.665, 22.807], [1.433, -19.956, 22.807], [4.343, -17.017, 22.807], [-2.724, -18.78, 22.807], [5.59, -21.132, 22.807], [-1.476, -22.896, 22.807], [-4.525, -17.017, 24.317], [-1.615, -14.077, 24.317], [1.295, -11.138, 24.317], [-3.278, -21.132, 24.317], [-0.368, -18.192, 24.317], [2.542, -15.253, 24.317], [0.879, -22.308, 24.317], [3.789, -19.368, 24.317]]}, "structure_relaxed_by_DFT": {"cell_angstrom": [[-9.977, -4.703, 0.0], [6.651, -9.406, 0.0], [0.0, 0.0, 29.817]], "elements": ["Zr", "Zr", "Zr", "Zr", "Zr", "Zr", "Zr", "Zr", "C", "C", "C", "C", "C", "C", "C", "C", "Zr", "Zr", "Zr", "Zr", "Zr", "Zr", "Zr", "Zr", "C", "C", "C", "C", "C", "C", "C", "C", "Zr", "Zr", "Zr", "Zr", "Zr", "Zr", "Zr", "Zr", "C", "C", "C", "C", "C", "C", "C", "C", "Zr", "Zr", "Zr", "Zr", "Zr", "Zr", "Zr", "Zr", "C", "C", "C", "C", "C", "C", "C", "C", "Zr", "Zr", "Zr", "Zr", "Zr", "Zr", "Zr", "Zr", "C", "C", "C", "C", "C", "C", "C", "C", "Sb", "Sb", "Sb", "Sb", "Sb", "Sb", "Sb", "Sb", "Sb", "Sb", "Sb", "Sb", "Sb", "Sb", "Sb", "Sb", "Sb", "Sb", "Sb", "Sb", "Sb", "Sb", "Sb", "Sb", "Sb", "Sb", "Sb", "Sb", "Sb", "Sb", "Sb", "Sb", "Sb", "Sb", "Sb", "Sb", "Sb", "Sb", "Sb", "Sb", "Sb", "Sb", "Sb", "Sb", "Sb", "Sb", "Sb", "Sb"], "positions_angstrom": [[-4.986, -2.35, 5.546], [-1.66, -7.053, 5.546], [-1.66, -2.35, 5.546], [1.665, -7.053, 5.546], [-8.311, -7.053, 5.546], [-1.66, -11.756, 5.546], [-4.986, -11.756, 5.546], [-4.986, -7.053, 5.546], [-4.989, -4.703, 5.5], [-1.664, -9.406, 5.5], [-1.664, -4.703, 5.5], [1.662, -9.406, 5.5], [1.662, -4.703, 5.5], [-8.315, -4.703, 5.5], [4.987, -9.406, 5.5], [-4.989, -9.406, 5.5], [-6.65, -4.702, 7.051], [-3.324, -9.405, 7.051], [-3.324, -4.702, 7.051], [0.001, -9.405, 7.051], [0.001, -4.702, 7.051], [-3.324, -14.108, 7.051], [3.327, -9.405, 7.051], [-6.65, -9.405, 7.051], [0.001, -11.756, 7.003], [-3.324, -7.053, 7.003], [-3.324, -2.35, 7.003], [0.001, -7.053, 7.003], [0.001, -2.35, 7.003], [-3.324, -11.756, 7.003], [3.327, -7.053, 7.003], [-6.65, -7.053, 7.003], [-4.988, -2.352, 8.739], [-1.663, -7.054, 8.739], [-1.663, -2.352, 8.739], [1.663, -7.054, 8.739], [1.663, -2.352, 8.739], [-1.663, -11.758, 8.739], [4.988, -7.054, 8.739], [-4.988, -7.054, 8.739], [-4.988, -4.703, 8.739], [-1.663, -9.406, 8.739], [-1.663, -4.703, 8.739], [1.663, -9.406, 8.739], [1.663, -4.703, 8.739], [-8.314, -4.703, 8.739], [4.988, -9.406, 8.739], [-4.988, -9.406, 8.739], [-6.655, -4.717, 10.348], [-3.318, -9.383, 10.336], [-3.337, -4.704, 10.328], [-0.0, -9.38, 10.328], [-0.003, -4.692, 10.433], [-3.304, -14.125, 10.457], [3.337, -9.392, 10.324], [-6.647, -9.406, 10.411], [0.004, -11.749, 10.455], [-3.315, -7.046, 10.442], [-3.352, -2.358, 10.431], [-0.012, -7.053, 10.47], [-0.006, -2.358, 10.495], [-3.299, -11.757, 10.467], [3.33, -7.05, 10.461], [-6.643, -7.051, 10.46], [-4.986, -2.354, 11.944], [-1.691, -6.987, 12.007], [-1.671, -2.36, 11.974], [1.674, -6.94, 11.987], [-8.27, -7.118, 12.018], [-1.658, -11.775, 11.981], [-4.941, -11.711, 11.973], [-5.018, -7.055, 11.999], [-5.018, -4.693, 12.08], [-1.661, -9.416, 12.079], [-1.695, -4.711, 11.968], [1.69, -9.461, 12.082], [1.665, -4.723, 11.93], [-8.296, -4.69, 12.005], [4.971, -9.475, 11.957], [-4.949, -9.439, 11.938], [-3.145, -16.714, 14.569], [-0.131, -13.982, 13.54], [-6.465, -13.834, 13.434], [-1.309, -20.458, 14.976], [3.131, -18.586, 13.52], [-6.554, -18.734, 13.485], [3.007, -21.552, 14.808], [6.644, -18.593, 13.478], [0.321, -16.868, 14.748], [-6.856, -15.616, 15.66], [-4.175, -14.652, 16.299], [1.161, -19.583, 16.094], [4.571, -16.314, 15.46], [-3.365, -18.996, 16.315], [5.583, -18.948, 16.251], [-1.663, -22.741, 16.758], [-4.565, -16.982, 18.847], [-1.655, -14.043, 18.847], [1.255, -11.103, 18.847], [-3.318, -21.097, 18.847], [-0.408, -18.158, 18.847], [2.502, -15.218, 18.847], [0.839, -22.273, 18.847], [3.749, -19.334, 18.847], [-2.209, -16.394, 20.358], [0.7, -13.455, 20.358], [-6.366, -15.219, 20.358], [-0.962, -20.509, 20.358], [1.948, -17.57, 20.358], [-5.119, -19.334, 20.358], [3.195, -21.685, 20.358], [6.104, -18.746, 20.358], [0.146, -15.806, 22.629], [-6.92, -17.57, 22.629], [-4.011, -14.631, 22.629], [1.393, -19.922, 22.629], [4.303, -16.982, 22.629], [-2.764, -18.746, 22.629], [5.55, -21.097, 22.629], [-1.517, -22.861, 22.629], [-4.565, -16.982, 24.139], [-1.655, -14.043, 24.139], [1.255, -11.103, 24.139], [-3.318, -21.097, 24.139], [-0.408, -18.158, 24.139], [2.502, -15.218, 24.139], [0.839, -22.273, 24.139], [3.749, -19.334, 24.139]]}, "work_of_adhesion_is_capped": "The calculated work to part is larger than the metal's own work of cohesion, so the work of adhesion is the latter. The work to part is the interface's, and a margin of under about 0.1 J/m² doesn't settle which would break first.", "notes_on_the_results": {"warnings": ["The first layer's atoms have moved sideways against one another by 1.1 Å in rms, so that layer has turned or rearranged under the rest of the film, and the results are for that structure.", "The film lies on a reconstruction that, when bare, is 0.41 J/m² above the other. The work to part assumes that the face has time to rebuild as it's bared, and would be 2.02 J/m² if it hadn't. A film that is laid cold may stay on the lower reconstruction, where it takes 1.24 J/m² to part.", "The lowest reconstruction that was found lies 0.04 J/m² below the bare slab to which the work to part is counted, but doesn't fit this cell. So the work may be up to that much too high. The searches were short, so there may be lower ones.", "In every placing that PET-MAD tried, some atom left its layer, so this interface is not abrupt."], "why_null": "work_to_part_by_PET_MAD_J_per_m2 and given_back_as_sides_relax_J_per_m2 weren't calculated for the slabs that give the work to part."}, "run_times": ["search of a film's placings with PET-MAD (128 atoms): 107 s on 16 vCPUs (AMD EPYC).", "r²SCAN+rVV10 relaxation of a slab, 6 runs (48 to 128 atoms): 35 to 925 s each on 16 vCPUs (AMD EPYC, Intel Xeon).", "r²SCAN+rVV10 single point of a bare slab, 2 runs (80 atoms): 30 to 57 s each on 16 vCPUs (Intel Xeon).", "r²SCAN+rVV10 single point of a bare film in the DFT code, 2 runs (48 atoms): 23 to 25 s each on 16 vCPUs (AMD EPYC, Intel Xeon).", "r²SCAN+rVV10 single point of a joined cell, 2 runs (128 atoms): 45 to 53 s each on 16 vCPUs (AMD EPYC).", "search of a film's placings with PET-MAD (128 atoms): 153 s on 16 vCPUs (AMD EPYC).", "r²SCAN+rVV10 relaxation of a joined cell (128 atoms): 406 s on 16 vCPUs (AMD EPYC).", "r²SCAN+rVV10 relaxation of a bare slab, 2 runs (80 atoms): 132 to 588 s each on 16 vCPUs (Intel Xeon).", "r²SCAN+rVV10 relaxation of a bare film in the DFT code, 2 runs (48 atoms): 122 to 436 s each on 16 vCPUs (AMD EPYC, Intel Xeon)."]}